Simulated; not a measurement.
{"formula": "NaSbH2Cl8", "space_group": "C2/m", "property": "refractive index and optical absorption", "method": {"name": "r²SCAN+rVV10 by independent particles, moved to HSE06's gap, without excitons, local fields, phonons or spin–orbit coupling", "program": "dft", "known_error": "In our tests on 54 crystals with direct gaps over 1.2 eV, it missed the refractive index measured below the gap by 3% on average, while Abbe numbers were about a quarter too high, and absorption near the edge was often only half the measured."}, "notes": ["Local fields would lower the index and the absorption most for light polarised perpendicular to its chains. If p, d or f levels of Sb form a band edge, spin–orbit coupling mixes them, which can brighten a weak or forbidden transition, though not one that parity forbids, and can shrink the spread between polarisations.", "The onsets share the error of HSE06's gap. In our tests on 31 oxides and halides of Zn, Cd, Ga, In, Ge, Sn or Sb, HSE06's gap was nearly always narrower than the measured one, by 0.55 eV on average.", "The remaining notes are on the crystal's structure and ground state.", "The gap of a halide in r²SCAN+rVV10 is typically 25 to 35% too narrow, by our tests."], "structure": {"cell": {"a": 9.911, "b": 7.491, "c": 7.718, "beta": 91.93}, "sites": [["Na", "2a", 0, 0, 0], ["Sb", "2c", 0, 0, 0.5], ["H", "4i", 0.2806, 0, 0.8133], ["Cl", "4i", 0.2396, 0, 0.5081], ["Cl", "4i", 0.2872, 0, 0.9818], ["Cl", "8j", 0.0019, 0.2278, 0.7193]], "relaxed_in": "r²SCAN+rVV10", "starting_structure": "a calculated one from the Alexandria database"}, "values": {"refractive_index_at_long_wavelengths": 1.74, "electronic_permittivity": 3.02, "refractive_index_at_589_nm": 1.77, "refractive_index_at_589_nm_by_polarisation": {"along b": 1.75, "at 10° from a": 1.77, "nearly perpendicular to the ab plane": 1.8}, "birefringence_at_long_wavelengths": 0.05, "birefringence_at_589_nm": 0.05, "abbe_number": 26, "onset_of_direct_absorption_at_1_per_μm_eV": 3.59, "onset_above_band_gap_eV": 0.17, "onset_of_direct_absorption_at_10_per_μm_eV": 4.08, "direct_absorption_at_589_nm_per_μm": 0, "efficiency_of_an_ideal_solar_cell_0.5_μm_thick_by_direct_absorption_percent": 0.9}, "ground_state": {"method": "r²SCAN+rVV10", "program": "dft", "energy_above_hull_meV_per_atom": 5, "magnetic_order": "none"}, "notes_on_the_results": {"notes": ["Every transition is moved up by 0.93 eV, which makes the least direct gap 3.42 eV, as in HSE06. That is also its band gap.", "The transition across r²SCAN+rVV10's least direct gap, at Γ, is forbidden or nearly so: its Kane energy 2|p|²/m is under 0.01 eV. No transition at that point up to 3.0 eV higher has a mean Kane energy of 1 eV.", "Some polarisation reaches 1 per μm at 3.55 eV, and at 3.72 eV all of them do, a spread of 0.17 eV. The first polarisation lies along b and the last at 18° from c, 90° apart.", "Up to 10 eV, the mean ε₂, smoothed by 0.1 eV, has peaks of 0.96 at 4.5 eV, 7.1 at 7.5 eV and 5.3 at 8.9 eV.", "The remaining notes are on the crystal's structure and ground state.", "The crystal's relaxation began in space group P-1 with 12 atoms in the primitive cell, and ended within 0.03 Å of the higher symmetry of space group C2/m."]}, "run_times": {"this_property": ["HSE06 single point with band energies (12 atoms, 45 k-points, bands at 8 k-points): 22 s on 16 vCPUs (Intel Xeon).", "r²SCAN+rVV10 single point with independent-particle optics (12 atoms, 60 k-points, 94 bands, k·p interpolation between the k-points): 15 s on 16 vCPUs (AMD EPYC).", "r²SCAN+rVV10 single point with independent-particle optics (12 atoms, 60 k-points, 1 k-point for the optics, 21 empty bands): 15 s on 16 vCPUs (Intel Xeon).", "Together these used 14 vCPU-minutes."]}}